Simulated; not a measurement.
{"formula": "AgZn2AlSe4", "space_group": "I-42m", "property": "point defect", "of": {"defect": "interstitial H"}, "method": {"name": "r²SCAN supercell at one k-point, searched from several starting structures in PBEsol, corrected for its size, and set against HSE06's band edges", "program": "VASP 6.6.1, with our DFT code for the band edges and the permittivity, and pydefect 0.10.1 for the correction", "known_error": "Hydrogen's levels were 0.07 eV from measured ones on average in eight semiconductors; formation energies were 0.5 eV off for Schottky and Frenkel pairs, nearly all in halides, and a like calculation of neutral oxygen vacancies was 0.8 eV off."}, "notes": ["Charges from +1 to −1 were calculated, in a supercell of 48 atoms whose images lie 10.8 Å apart. There, at one mean-value k-point, away from Γ, VASP relaxed eleven defect structures with PBEsol, and then, with r²SCAN, the best at each charge that the defect held. A relaxation stops, often at its first step in the second functional, once it is predicted to gain under 4 meV more in the first or 8 meV in the second, and that gain is counted. One that runs out of steps may have up to 50 meV left. The size correction (after Kumagai and Oba) uses a static permittivity of 9.0 to 9.3 by axis.", "H₂ is taken as no richer than at 1000 K and 1 bar, and all else is at 0 K.", "Only its likeliest places were calculated, so a lower one may have been missed. Only the nearest neighbours are listed, so longer bonds may be left out.", "The remaining notes are on the crystal's structure and ground state.", "r²SCAN puts Cu's and Ag's filled d levels too high, so such a compound's gap is typically 0.6 to 1.1 eV too narrow, and can close."], "structure": {"cell": {"a": 5.813, "c": 11.202}, "sites": [["Ag", "2a", 0, 0, 0], ["Zn", "4d", 0, 0.5, 0.25], ["Al", "2b", 0, 0, 0.5], ["Se", "8i", 0.2328, 0.2328, 0.3714]], "relaxed_in": "r²SCAN", "starting_structure": "a calculated one, made by putting other elements into a structure from the Materials Project or the Crystallography Open Database and relaxing it with the learned potential PET-OMat"}, "values": {"host_band_gap_eV": 2.21, "stable_charges": [1, -1], "transition_levels": [{"charges": "+1/-1", "above_valence_band_eV": 1.52, "below_conduction_band_eV": 0.69}], "formation_energy_with_fermi_level_at_valence_band_top_eV": {"+1": 0.57, "0": 2.51, "-1": 3.62}, "formation_energy_with_fermi_level_in_mid_gap_eV": 1.68, "growth_for_these_energies": {"favours_the_defect": "most", "chemical_potentials_from_elements_at_0_K_eV": {"H": -0.71}, "in_equilibrium_with": ["H₂ gas at 1000 K and 1 bar"]}, "capture_of_a_carrier": {"charge_before": 0, "captures": "electron", "zero_phonon_line_eV": 1.11, "relaxation_energy_eV": 1.02, "mean_phonon_energy_meV": 63, "huang_rhys_factor": null, "classical_barrier_to_nonradiative_capture_eV": 0.0, "emission_peak_if_radiative_eV": null, "emission_width_at_300_K_eV": null}}, "ground_state": {"method": "r²SCAN", "program": "our DFT code", "energy_above_hull_meV_per_atom": 10, "magnetic_order": "none"}, "notes_on_the_results": {"notes": ["Aligned by the mean electrostatic potential, HSE06's valence-band top lies 0.39 eV below r²SCAN's, and its conduction-band bottom 0.17 eV above r²SCAN's, whose gap is 1.65 eV with the supercell's settings. Unless it is said below, a deep level stays put while those edges move, so its depth changes by that edge's shift.", "The level (+1/−1) takes more than one electron at once (negative U), and there the charge 0 lies 0.42 eV higher.", "At a charge of +1, it has 1 Se at 1.53 Å. At a charge of −1, it has 1 Al at 1.67 Å and 1 Zn at 2.01 Å.", "At a charge of 0 the defect can capture an electron from the conduction-band bottom, which frees 1.11 eV. The atoms then move, by 7.7 amu^½ Å in mass-weighted distance, and give 1.02 eV to phonons, so the emission peaks at 0.09 eV. Of that relaxation, 0.10 eV is the correction for the cell's size, mostly for the ions' polarisation beyond it. The motion and its forces are only those within the cell. By the forces that set off that motion, the phonons' mean energy is 63 meV, and so the Huang–Rhys factor is 16. That makes the band 0.60 eV wide at half its height in the cold, and 0.65 eV at 300 K. The two states' parabolas cross 0.00 eV up, which is the classical barrier to capture without light. Any error in HSE06's gap passes into these energies. This capture is at the level (0/−1), 1.10 eV above the valence-band top and 1.11 eV below the conduction-band bottom. That isn't among the levels above, since the state at a charge of 0 misses being stable by 0.42 eV where it comes nearest. In that state, with one unpaired electron and 68% of the atoms' spin on one Ag, one H and one Se, it has 1 Ag at 1.78 Å. Stiff modes rule the phonons' mean energy, and far softer ones the atoms' motion, so that Huang–Rhys factor can't be trusted. By these energies so much of what the capture frees goes to phonons that it would hardly give light, so its peak and width are only for information. In our tests in GaN, this method's emission peaks were 0.15 to 0.9 eV too low."]}, "run_times": {"this_property": ["Our DFT code, r²SCAN single point (8 atoms, 75 k-points): 8 s on 4 vCPUs (Intel Xeon Platinum 8488C).", "Our DFT code, HSE06 single point with band energies (8 atoms, 75 k-points, bands at 3 k-points): 44 s on 16 vCPUs (Intel Xeon).", "Our DFT code, r²SCAN single point with band energies (8 atoms, 5×5×5 k-mesh, bands at 4 k-points): 10 s on 4 vCPUs (Intel Xeon).", "Our DFT code, r²SCAN DFPT Γ-point phonons, permittivity and Born charges with their ground state (8 atoms, 75 k-points, 7×7×7 k-mesh for the density and further k-points of its own for the field's response): 45 s on 16 vCPUs (AMD EPYC).", "pydefect, finite-size charge corrections, 13 runs: 2 s each on 4 vCPUs (AMD EPYC), summing to 26 s.", "Its runs, timed or not, include those on the perfect crystal, and any on an element, but not those behind its hull of competing phases."]}}